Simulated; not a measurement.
{"material": "amorphous Ti₀.₆Hf₀.₄O₂ on GaN", "family": "amorphous insulators on GaN and silicon carbide", "design": {"channel": "GaN", "host": "Ti", "guest": "Hf", "share": 0.4, "nitrogen": 0}, "what": "one cell of amorphous Ti₀.₆Hf₀.₄O₂", "formula": "Hf14Ti21O70", "method": "Quenched from the melt with the learned potential PET-MAD, which also gave the vibrations, and relaxed with its cell in r²SCAN (our DFT code). The gap with vibrations is from one snapshot, so its difference from the gap at rest is noisy. A gap is at Γ. It passes over one filled level for every 20 anions, and up to as many empty ones that are spread over fewer than ten atoms. The optical permittivity is from r²SCAN in VASP.", "check_against_measurements": {"summary": "Barriers for holes were compared with 18 photoemission values from three groups, mostly of simple oxides on GaN. A change of insulator within one group's values was 0.63 eV off, against 1.03 eV for predicting no change, but among the metal oxides alone it was hardly better than predicting no change. Barriers for electrons failed the same check (1.6 eV off, no better than no change), and oxynitrides, the interface's own dipole and the other properties are unchecked.", "properties": {"barrier for holes": {"bar": "missed, with an error in a change of 0.63 eV, where 0.5 was allowed and predicting no change gives 1.03", "least_change_taken_as_resolved": "0.65 eV"}}, "failed": {"barrier for electrons": "an error in a change of 1.63 eV, against a bar of 0.50 and 1.60 for predicting no change"}}, "known_limit": "Against 12 measured cases on GaN and SiC, ten of this method's conduction edges were within about 0.8 eV, as often high as low. MgO's was about 3 eV too low, and that of an oxide of Al and Ti 1.5 eV too high. So a change in the barrier for electrons between insulators was no better than predicting none.", "caveats": ["By our own rule, a cell is partly crystallised if its cations' strongest Bragg peak is over half a perfect crystal's. Glassy ones have 0.15 to 0.4 of it, and some lie between.", "The hybrid's gaps of these glasses can miss those of real films by about 2 eV either way. Silica's is 9.9 eV against a measured 8.9 (Afanas'ev and Stesmans, 2000), and MgO's barriers on GaN are 2.3 eV for holes and 0.1 for electrons, against a measured 1.2 and 2.8 (Supardan and colleagues, 2019)."], "quench_ps": 14.1, "partly_crystallised": false, "density_g_cm3": 5.521, "optical_permittivity_zz": 4.596, "gap_ev": {"r2scan": 3.49, "hse06": 4.731, "dielectric_dependent_pbe0": 5.183, "dielectric_dependent_pbe0_with_vibrations": 4.698}, "cations": {"Hf": {"anions_around": 6.429, "median_bond_angstrom": 2.092}, "Ti": {"anions_around": 5.381, "median_bond_angstrom": 1.928}}, "largest_force_left_ev_angstrom": 0.035, "structure_from_learned_potential": {"lattice_angstrom": [[11.178, 0.0, 0.0], [0.0, 11.178, 0.0], [0.0, 0.0, 11.178]], "sites_fractional": [["O", 0.8492, 0.0045, 0.837], ["O", 0.603, 0.335, 0.2952], ["O", 0.0615, 0.4276, 0.0784], ["O", 0.4062, 0.6955, 0.9999], ["O", 0.0169, 0.6391, 0.9461], ["O", 0.2098, 0.7112, 0.1269], ["Hf", 0.4723, 0.2129, 0.0582], ["Ti", 0.11, 0.5904, 0.0613], ["Ti", 0.5257, 0.2028, 0.372], ["Hf", 0.6145, 0.9816, 0.1847], ["Hf", 0.263, 0.8004, 0.6841], ["Hf", 0.2388, 0.3788, 0.7461], ["Ti", 0.7622, 0.9671, 0.7078], ["O", 0.5339, 0.5502, 0.1522], ["O", 0.2735, 0.1915, 0.0885], ["O", 0.3975, 0.3713, 0.1368], ["Ti", 0.3362, 0.101, 0.7869], ["O", 0.808, 0.4353, 0.0507], ["O", 0.8739, 0.1224, 0.0431], ["Ti", 0.0063, 0.1945, 0.3422], ["O", 0.4262, 0.5197, 0.5661], ["O", 0.2279, 0.2218, 0.8207], ["Ti", 0.909, 0.4516, 0.1727], ["Hf", 0.1274, 0.8166, 0.2554], ["O", 0.8922, 0.0624, 0.3136], ["O", 0.3795, 0.4576, 0.8224], ["O", 0.3376, 0.5015, 0.3396], ["O", 0.7801, 0.923, 0.1489], ["O", 0.6378, 0.06, 0.8015], ["O", 0.5981, 0.86, 0.3453], ["Ti", 0.7228, 0.7091, 0.836], ["Ti", 0.787, 0.6253, 0.6009], ["O", 0.5952, 0.5718, 0.8962], ["Ti", 0.4879, 0.459, 0.2704], ["O", 0.992, 0.1257, 0.4962], ["O", 0.6175, 0.9778, 0.5808], ["O", 0.559, 0.3561, 0.9811], ["O", 0.4934, 0.8885, 0.0874], ["Hf", 0.6216, 0.2123, 0.6974], ["O", 0.8413, 0.2695, 0.4213], ["O", 0.6312, 0.1111, 0.0568], ["O", 0.6054, 0.8274, 0.8606], ["O", 0.0763, 0.1155, 0.1973], ["Ti", 0.2353, 0.3848, 0.411], ["O", 0.146, 0.9676, 0.3574], ["O", 0.4107, 0.8163, 0.5338], ["O", 0.1868, 0.3533, 0.2561], ["Hf", 0.3757, 0.6482, 0.4458], ["O", 0.0909, 0.4668, 0.772], ["O", 0.3982, 0.292, 0.4097], ["Hf", 0.0174, 0.9453, 0.4871], ["O", 0.2453, 0.6479, 0.5823], ["O", 0.6239, 0.2334, 0.5091], ["Ti", 0.3757, 0.7836, 0.1455], ["O", 0.1155, 0.8406, 0.586], ["O", 0.61, 0.3892, 0.7344], ["O", 0.4304, 0.1302, 0.9106], ["O", 0.7376, 0.6972, 0.2069], ["O", 0.4129, 0.062, 0.4397], ["O", 0.7568, 0.7047, 0.4625], ["Hf", 0.0884, 0.6603, 0.4931], ["O", 0.3393, 0.9222, 0.8147], ["O", 0.998, 0.8724, 0.1335], ["O", 0.4316, 0.1785, 0.6703], ["O", 0.2769, 0.9193, 0.1875], ["O", 0.1941, 0.1918, 0.3976], ["Ti", 0.4519, 0.8106, 0.8855], ["Ti", 0.6532, 0.6989, 0.3402], ["Ti", 0.7539, 0.1094, 0.9246], ["Ti", 0.3055, 0.1606, 0.5353], ["O", 0.9586, 0.633, 0.6205], ["O", 0.647, 0.0777, 0.3421], ["Hf", 0.5067, 0.5401, 0.7142], ["Ti", 0.8592, 0.7607, 0.1212], ["O", 0.4543, 0.1209, 0.2199], ["Hf", 0.2533, 0.0887, 0.2462], ["O", 0.8223, 0.5612, 0.8051], ["Hf", 0.4446, 0.5067, 0.0012], ["O", 0.8032, 0.7962, 0.7259], ["O", 0.8047, 0.7396, 0.978], ["O", 0.6418, 0.6518, 0.6779], ["Hf", 0.716, 0.4294, 0.8985], ["O", 0.1418, 0.7155, 0.78], ["O", 0.2449, 0.3198, 0.5792], ["Ti", 0.7363, 0.391, 0.4117], ["O", 0.5608, 0.5672, 0.3866], ["O", 0.9774, 0.6251, 0.173], ["O", 0.1154, 0.4846, 0.449], ["O", 0.7505, 0.255, 0.854], ["O", 0.8469, 0.9482, 0.5491], ["O", 0.997, 0.7873, 0.3872], ["Ti", 0.2161, 0.35, 0.1045], ["O", 0.7791, 0.1396, 0.6475], ["O", 0.2444, 0.0523, 0.6309], ["O", 0.8074, 0.4835, 0.3065], ["Ti", 0.9293, 0.0276, 0.1541], ["Ti", 0.5145, 0.9303, 0.4747], ["Hf", 0.7806, 0.1057, 0.472], ["O", 0.9544, 0.3123, 0.2431], ["O", 0.2151, 0.7075, 0.3687], ["O", 0.7604, 0.4752, 0.5499], ["O", 0.2573, 0.4968, 0.0213], ["O", 0.4113, 0.7072, 0.7642], ["O", 0.4315, 0.7284, 0.2804], ["Ti", 0.0183, 0.6092, 0.7847]]}, "structure_after_r2scan": {"lattice_angstrom": [[10.9, 0.051, -0.187], [0.051, 10.959, -0.106], [-0.187, -0.106, 11.646]], "sites_fractional": [["O", 0.865, 0.0138, 0.8352], ["O", 0.5978, 0.3371, 0.2947], ["O", 0.0594, 0.4196, 0.0858], ["O", 0.3879, 0.7007, 0.9897], ["O", 0.0357, 0.64, 0.9388], ["O", 0.2236, 0.6827, 0.1417], ["Hf", 0.4753, 0.2085, 0.0578], ["Ti", 0.1133, 0.581, 0.0574], ["Ti", 0.5337, 0.2077, 0.3775], ["Hf", 0.621, 0.9914, 0.1984], ["Hf", 0.2517, 0.8166, 0.6708], ["Hf", 0.2254, 0.3745, 0.7399], ["Ti", 0.7782, 0.9762, 0.706], ["O", 0.4916, 0.5829, 0.1458], ["O", 0.278, 0.1785, 0.0893], ["O", 0.4001, 0.3698, 0.1365], ["Ti", 0.3352, 0.1, 0.7846], ["O", 0.7979, 0.4422, 0.0582], ["O", 0.8808, 0.1144, 0.0429], ["Ti", 0.0077, 0.1978, 0.3428], ["O", 0.4398, 0.5227, 0.5593], ["O", 0.2154, 0.2135, 0.8082], ["Ti", 0.9105, 0.4489, 0.1722], ["Hf", 0.1331, 0.8004, 0.2515], ["O", 0.9055, 0.0562, 0.3171], ["O", 0.3706, 0.4569, 0.8119], ["O", 0.3459, 0.4952, 0.3448], ["O", 0.7872, 0.9266, 0.1594], ["O", 0.6458, 0.0546, 0.7958], ["O", 0.6001, 0.8823, 0.3494], ["Ti", 0.7204, 0.7144, 0.8421], ["Ti", 0.773, 0.6429, 0.5987], ["O", 0.587, 0.5732, 0.896], ["Ti", 0.4827, 0.4704, 0.2616], ["O", 0.9932, 0.1322, 0.4928], ["O", 0.6191, 0.9898, 0.5818], ["O", 0.5552, 0.3588, 0.9835], ["O", 0.5121, 0.8651, 0.1219], ["Hf", 0.6226, 0.2107, 0.6974], ["O", 0.8423, 0.2839, 0.4183], ["O", 0.6317, 0.1037, 0.0563], ["O", 0.5942, 0.8254, 0.8741], ["O", 0.0859, 0.1131, 0.2025], ["Ti", 0.2382, 0.3731, 0.4107], ["O", 0.1573, 0.9558, 0.3532], ["O", 0.4087, 0.816, 0.5398], ["O", 0.195, 0.3422, 0.257], ["Hf", 0.3673, 0.6495, 0.4561], ["O", 0.0832, 0.4789, 0.7572], ["O", 0.3978, 0.285, 0.4287], ["Hf", 0.0099, 0.9442, 0.463], ["O", 0.2355, 0.6488, 0.5815], ["O", 0.6237, 0.2339, 0.5163], ["Ti", 0.3975, 0.7567, 0.1549], ["O", 0.1048, 0.8387, 0.5646], ["O", 0.6117, 0.3889, 0.7398], ["O", 0.4308, 0.138, 0.906], ["O", 0.7337, 0.7029, 0.2143], ["O", 0.413, 0.0574, 0.4328], ["O", 0.7257, 0.725, 0.4724], ["Hf", 0.0744, 0.6551, 0.4878], ["O", 0.328, 0.9248, 0.8134], ["O", 0.0052, 0.869, 0.1318], ["O", 0.4302, 0.177, 0.6717], ["O", 0.2878, 0.8995, 0.1909], ["O", 0.1941, 0.1863, 0.399], ["Ti", 0.4346, 0.8025, 0.8759], ["Ti", 0.6398, 0.711, 0.335], ["Ti", 0.7588, 0.1047, 0.9255], ["Ti", 0.3071, 0.1539, 0.5364], ["O", 0.9475, 0.6403, 0.6151], ["O", 0.666, 0.0965, 0.343], ["Hf", 0.5014, 0.5388, 0.7135], ["Ti", 0.8564, 0.7614, 0.1265], ["O", 0.4609, 0.1192, 0.2219], ["Hf", 0.2633, 0.0728, 0.2523], ["O", 0.8221, 0.5639, 0.8196], ["Hf", 0.4353, 0.5059, 0.9911], ["O", 0.8016, 0.8015, 0.7352], ["O", 0.8033, 0.7431, 0.985], ["O", 0.637, 0.6561, 0.6902], ["Hf", 0.716, 0.4326, 0.9017], ["O", 0.1253, 0.7406, 0.7659], ["O", 0.239, 0.3132, 0.5799], ["Ti", 0.7397, 0.4186, 0.4002], ["O", 0.5934, 0.5491, 0.3653], ["O", 0.9797, 0.6273, 0.1619], ["O", 0.1138, 0.4756, 0.4451], ["O", 0.7522, 0.2534, 0.8637], ["O", 0.8531, 0.9543, 0.5517], ["O", 0.988, 0.781, 0.3706], ["Ti", 0.2187, 0.3361, 0.1089], ["O", 0.7893, 0.151, 0.6533], ["O", 0.255, 0.0313, 0.6224], ["O", 0.8355, 0.4997, 0.3119], ["Ti", 0.9386, 0.0257, 0.1566], ["Ti", 0.5152, 0.9282, 0.4806], ["Hf", 0.7905, 0.1235, 0.4818], ["O", 0.9418, 0.3013, 0.2347], ["O", 0.2076, 0.693, 0.3716], ["O", 0.7527, 0.4897, 0.5432], ["O", 0.2503, 0.4734, 0.0061], ["O", 0.398, 0.7056, 0.7539], ["O", 0.4476, 0.7241, 0.3108], ["Ti", 0.0113, 0.6252, 0.7805]]}, "run_times": ["r²SCAN and HSE06 on the channel's crystal in our DFT code (4 atoms): 11 s on 16 vCPUs (Intel Xeon).", "melt, quench and vibrations of the glass with PET-MAD, 6 runs (105 atoms): 894 to 1,101 s each on 4 vCPUs (Intel Xeon).", "r²SCAN relaxation of the glass in our DFT code, 6 runs (105 atoms): 194 to 494 s each on 16 vCPUs (AMD EPYC).", "levels of the glass in our DFT code, once with HSE06 and twice with dielectric-dependent PBE0, 6 runs (105 atoms): 345 to 821 s each on 16 vCPUs (AMD EPYC, Intel Xeon).", "melt and quench of the insulator on the channel with PET-MAD, 10 runs (282 atoms): 1,257 to 3,407 s each on 16 vCPUs (AMD EPYC).", "r²SCAN relaxation of the stack in our DFT code, 10 runs (372 atoms): 469 to 1,020 s each on 16 vCPUs (AMD EPYC, Intel Xeon)."]}